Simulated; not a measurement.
{"formula": "Rb3InNp3S8", "space_group": "R-3m", "property": "band gap", "method": {"name": "HSE06, without phonons or spin–orbit coupling", "program": "The DFT code, with its own PAW data", "known_error": "We have no test on such magnets, and in our tests on four magnetic dioxides of actinides HSE06 missed the measured gap by 0.3 eV on average."}, "notes": ["HSE06 with spin–orbit coupling isn't set up here for magnets.", "Spin–orbit coupling, which is left out, splits a partly filled f shell, and may change this gap markedly.", "The remaining notes are on the crystal's structure and ground state.", "A partly filled 5f shell has several states in r²SCAN, and a calculation can end in one that is up to 0.1 eV per atom above the lowest, with another gap and another ranking of the magnetic orders.", "The ground state's moments on neptunium are the spins alone, without the orbital moments that spin–orbit coupling brings. The real moments on neptunium, and their order, may be quite different, or they may vanish.", "r²SCAN puts the filled 5f levels of neptunium too high and the empty ones too low, which can close a gap, and then makes its magnetic order unreliable.", "r²SCAN+rVV10 can give a metal moments that are too large, or that the real one lacks, and can choose the wrong order."], "caution": "The crystal's structure or ground state is in some doubt; see the notes after the results.", "values": {"band_gap_eV": 0.39, "gap_type": null, "least_direct_gap_eV": null, "band_gap_with_spin_orbit_eV": null}, "structure": {"cell": {"a": 8.056, "c": 23.299}, "sites": [["Rb", "9d", 0.5, 0, 0.5], ["In", "3a", 0, 0, 0], ["Np", "9e", 0.5, 0, 0], ["S", "6c", 0, 0, 0.2682], ["S", "18h", 0.1623, 0.8377, 0.0633]], "relaxed_in": "r²SCAN+rVV10", "starting_structure": "a calculated one from the Alexandria database"}, "ground_state": {"method": "r²SCAN+rVV10", "program": "dft", "energy_above_hull_meV_per_atom": 50, "band_gap_eV": 0.0, "band_gap_with_spin_orbit_eV": 0.0, "magnetic_order": "ferromagnetic", "kind_of_order_is_decided_in_this_method": false}, "notes_on_the_results": {"notes": ["By itself the majority spin has a gap of 0.39 eV, and the minority spin one of 2.55.", "The band edges were sought over the whole zone, but the least direct gap wasn't.", "HSE06's state is the lowest that the DFT code found in a search among other orbitals, spin states and valences, in the ground state's cell and magnetic order.", "It lies 8.1 meV per atom below the state that HSE06 reaches without a search, which has no gap.", "Atoms of Np whose moments are alike in size in r²SCAN+rVV10, at about 3.43 μB, have from 3.22 to 3.73 μB in it.", "Its electrons have less symmetry than the structure, which wasn't relaxed in that state.", "A distortion would probably widen the gap.", "The search can miss a lower state, and doesn't try orders of the charges or orbitals that need a larger cell.", "The gap is from a k-mesh of 50 points, and changes by under 1% on one of 147.", "The remaining notes are on the crystal's structure and ground state.", "The magnetic order is undecided, since the lowest states are too close to rank with confidence."]}, "run_times": {"this_property": ["HSE06 single point (15 atoms, 50 k-points, spin-polarised): 64 s on 16 vCPUs (Intel Xeon).", "HSE06 search for a lower state of the electrons (15 atoms, 50 k-points, spin-polarised): 18 min on 16 vCPUs (Intel Xeon).", "HSE06 single point with a search for the band edges (15 atoms, 50 k-points, spin-polarised): 45 s on 16 vCPUs (Intel Xeon).", "HSE06 single point with a search for the band edges, on a denser k-mesh (15 atoms, 147 k-points, spin-polarised): 1.9 min on 16 vCPUs (Intel Xeon).", "Together these used 5.8 vCPU-hours."]}}